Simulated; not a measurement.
{"formula": "CuMnBr6", "space_group": "C2/m", "property": "relaxed structure and formation energy", "method": {"name": "r²SCAN+U+rVV10 (U = 3 eV on Cu and 1.7 eV on Mn)", "program": "dft", "known_error": "On oxides, oxysalts and halides of mono- and divalent Cu in our tests, each left out of the fit of its elements' energies, it missed measured formation enthalpies by 0.02 eV per atom on average. Its competing phases and elements may have used any of our builds. Put on one zero, their energies agreed within 0.13 meV per atom in nine of ten, but about one magnetic run in fifty ended in another state."}, "notes": ["A learned potential took the relaxation's first steps, and DFT finished it. No distortion of lower symmetry was looked for, except any that an order of spins or orbitals brings, so the crystal may be unstable against one.", "The hull is built from a list of measured and predicted phases of these elements, in the same method. Most of those were relaxed by a learned potential and then loosely by DFT, which in a few left the potential's cell as it was.", "The energies of the metals with a U, and of O₂, F₂ and Cl₂, each have a shift that is fitted to measured formation enthalpies.", "A label such as Br1 counts that element's sites, in the structure's order.", "The formation energy is relative to Cu's fitted energy, Mn's fitted energy and solid Br₂.", "Our list of phases has no other structure of this formula, so none was compared.", "In our tests on five chlorides and bromides, the gap in r²SCAN with a U was up to 1.5 eV too narrow.", "r²SCAN+U+rVV10 can choose the wrong magnetic order, or give one to a crystal that really has none.", "Where Cu is beyond divalent, the gap and the moments can be false: r²SCAN with a U gave both to LaCuO₃, whose films are paramagnetic metals (Wang et al., arXiv:2504.07369, 2025)."], "caution": "Some of these results are doubtful; see the notes after them.", "structure": {"cell": {"a": 6.522, "b": 10.861, "c": 6.232, "beta": 98.6}, "sites": [["Cu", "2a", 0, 0, 0], ["Mn", "2c", 0, 0, 0.5], ["Br", "4i", 0.3312, 0, 0.75], ["Br", "8j", 0.1349, 0.1569, 0.2667]], "relaxed_in": "r²SCAN+U+rVV10 (U = 3 eV on Cu and 1.7 eV on Mn)", "before_relaxation": {"source": "a calculated one from the Alexandria database", "space_group": "C2/m", "cell": {"a": 7.377, "b": 11.547, "c": 6.357, "beta": 104.16}, "sites": [["Cu", "2a", 0, 0, 0], ["Mn", "2c", 0, 0, 0.5], ["Br", "4i", 0.2997, 0, 0.7624], ["Br", "8j", 0.115, 0.1472, 0.2809]]}}, "values": {"formation_energy_eV_per_atom": -0.509, "energy_above_hull_meV_per_atom": 133, "band_gap_eV": 0.19, "gap_is_direct": false, "least_direct_gap_eV": 0.32, "density_g_per_cm3": 4.55, "volume_Å3_per_atom": 27.28, "magnetic_order": "ferrimagnetic", "kind_of_order_is_decided_in_this_method": false, "net_moment_μB_per_formula_unit": 2.0, "dimensions_of_bonding": 1, "is_polar": false, "nearest_neighbours_Å": {"Cu–Br": 2.45, "Mn–Br": 2.47}, "neighbours": {"Cu": "6 Br (4 at 2.45 and 2 at 2.85 Å) [CuBr₆ octahedron, uneven bonds, angles 82 to 98°]", "Mn": "6 Br (2 at 2.47 and 4 at 2.49 Å) [MnBr₆ octahedron, angles 87 to 93°]", "Br1": "1 Mn at 2.47 Å and 1 Cu at 2.85 Å (Mn–Br–Cu 71°)", "Br2": "1 Cu at 2.45 Å and 1 Mn at 2.49 Å (Cu–Br–Mn 78°)"}, "shortest_distances_of_other_pairs_Å": {"Cu–Mn": 3.12}, "lowest_mixture_of_other_formulas": [{"formula": "CuBr2", "space_group": "C2/m", "share_of_atoms": 0.375, "formation_energy_eV_per_atom": -0.451, "structure_is_from": "the Materials Project"}, {"formula": "MnBr2", "space_group": "P-3m1", "share_of_atoms": 0.375, "formation_energy_eV_per_atom": -1.259, "structure_is_from": "the Materials Project"}, {"formula": "Br2", "share_of_atoms": 0.25}], "energy_above_that_mixture_meV_per_atom": 133}, "notes_on_the_results": {"notes": ["Through its 6 Br, Cu shares faces with 2 Mn. Through its 6 Br, Mn shares faces with 2 Cu.", "The strongest bonds, judged by their lengths, form chains, and the shortest contact between those is Br–Br at 3.54 Å.", "The magnetic order is undecided, since the lowest states are too close to rank with confidence.", "The gap depends on the order: in r²SCAN+U+rVV10 and on the same k-points, another state, with opposed spins and no net moment, has a gap that is 0.08 eV wider.", "Occupations of the d shells' natural orbitals, out of 1 for each spin, with U = 3 eV on Cu and 1.7 eV on Mn: Cu, majority 1.00 × 5 and minority 1.00 × 3, 0.99, 0.57; Mn, majority 1.00 × 3, 0.76, 0.75 and minority 0.29, 0.26, 0.08 × 2, 0.06.", "The electrons with a U may settle in several states, and this is the lowest that a search found in this cell.", "The band gap is indirect, from the zone-boundary point k = (0, 0, 0.5) to the zone-boundary point k = (0.5, 0.5, −0.5). Both edges of the gap belong to the majority spin. The least direct gap within one spin lies at a point near k = (0, 0.48, 0.49). Here k is in the reciprocal axes of the conventional cell."]}, "run_times": {"relaxation_and_ground_state": ["The learned potential PET-OMat, first guess at the structure, which DFT may not use (8 atoms): 9 s on 4 vCPUs (AMD EPYC).", "r²SCAN+U+rVV10 single point, 12 runs (8 atoms, spin-polarised): from 10 s (3×3×3 k-mesh, light settings) to 33 s (40 k-points) on 4 vCPUs (Intel Xeon), summing to 3.7 min.", "r²SCAN+U+rVV10 single point, 21 runs (spin-polarised): from 7 s (8 atoms, 128 k-points, light settings) to 52 s (32 atoms, 32 k-points, light settings) on 16 vCPUs, summing to 5.0 min.", "r²SCAN+U+rVV10 search for the lowest filling of the orbitals, 2 runs (8 atoms, spin-polarised, light settings): 25 s (18 k-points) and 53 s (12 k-points) on 4 vCPUs (Intel Xeon).", "r²SCAN+U+rVV10 relaxation, 5 runs (spin-polarised): from 21 s (8 atoms, 96 k-points, 5 steps) to 52 s (8 atoms, 432 k-points, 4 steps) on 16 vCPUs (Intel Xeon), summing to 3.2 min.", "r²SCAN+U+rVV10 single point with band energies, 3 runs (8 atoms, 432 k-points, spin-polarised): from 18 s (bands at 15 k-points) to 26 s (bands at 181 k-points) on 16 vCPUs (Intel Xeon), summing to 68 s.", "Together these used 2.8 vCPU-hours."]}}